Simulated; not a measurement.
{"formula": "C8H8O", "space_group": "P2_1/c", "property": "spin–orbit splittings at the band edges", "method": {"name": "r²SCAN with spin–orbit coupling", "program": "dft", "known_error": "In our tests on 11 semiconductors with no atom heavier than tellurium, r²SCAN's split-off energies were typically 5% under the measured ones (in Carrier and Wei, arXiv:cond-mat/0403409), while its gaps are usually too narrow, and its spin splittings have had only one test against measurement (Sakano et al., arXiv:1205.3005)."}, "notes": ["The bands, and so the gap, were made self-consistent with spin–orbit coupling, with no atom moved.", "The crystal has an inversion, which with time reversal keeps every level twofold, so no band's spins are split.", "Coordinates of k are in the reciprocal axes of the conventional cell.", "The remaining notes are on the crystal's structure and ground state.", "In a crystal of molecules, the gap in r²SCAN+rVV10 was typically 35 to 45% narrower than by G₀W₀ in our tests."], "values": {"r²SCAN_gap_without_the_coupling_eV": 3.21, "r²SCAN_gap_with_the_coupling_eV": 3.22, "valence_top_at": "near k = (0.25, 0, −0.42)", "conduction_bottom_at": "Γ", "valence_spin_splitting_meV": 0, "valence_spin_splitting_coefficient_α_eV_Å": 0, "conduction_spin_splitting_meV": 0, "conduction_spin_splitting_coefficient_α_eV_Å": 0}, "structure": {"cell": {"a": 8.498, "b": 8.535, "c": 9.062, "beta": 110.51}, "sites": [["C", "4e", 0.0465, 0.1792, 0.1262], ["C", "4e", 0.113, 0.0517, 0.2255], ["C", "4e", 0.1375, 0.7013, 0.4547], ["C", "4e", 0.1556, 0.2087, 0.6027], ["C", "4e", 0.2562, 0.5897, 0.4198], ["C", "4e", 0.2857, 0.0366, 0.2992], ["C", "4e", 0.3276, 0.224, 0.677], ["C", "4e", 0.3934, 0.1485, 0.2753], ["H", "4e", 0.0301, 0.5355, 0.7457], ["H", "4e", 0.1036, 0.1092, 0.5271], ["H", "4e", 0.2301, 0.0315, 0.9428], ["H", "4e", 0.2402, 0.5972, 0.2948], ["H", "4e", 0.3354, 0.5623, 0.8767], ["H", "4e", 0.385, 0.6191, 0.4917], ["H", "4e", 0.4111, 0.1361, 0.6589], ["H", "4e", 0.4715, 0.6384, 0.1667], ["O", "4e", 0.1897, 0.6878, 0.0445]], "relaxed_in": "r²SCAN+rVV10", "starting_structure": "a measured one from the Crystallography Open Database"}, "ground_state": {"method": "r²SCAN+rVV10", "program": "dft", "energy_above_hull_meV_per_atom": 159, "magnetic_order": "none"}, "notes_on_the_results": {"notes": ["Without the coupling, neither edge is a threefold level that lies clear of the other bands, so no split-off energy is given.", "The remaining notes are on the crystal's structure and ground state.", "Its volume ends 6% smaller than in the measured structure from which it began. The calculation leaves out thermal and zero-point expansion."]}, "run_times": {"this_property": ["r²SCAN single point, 2 runs (68 atoms): 5 s (16 k-points) and 26 s (72 k-points) on 16 vCPUs.", "r²SCAN single point with band energies, 2 runs (68 atoms, 16 k-points): 11 s (bands at 21 k-points) and 14 s (bands at 76 k-points) on 16 vCPUs.", "r²SCAN+SOC single point with band energies (68 atoms, 16 k-points, with a search for the band edges over many further k-points): 16 s on 16 vCPUs (AMD EPYC).", "Together these used 19 vCPU-minutes."]}}